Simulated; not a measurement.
{"formula": "BeAs2", "space_group": "P2_1/c", "property": "Seebeck coefficient against doping and temperature", "of": {"carriers": "holes"}, "method": {"name": "Boltzmann equation at a constant relaxation time, on r²SCAN's bands with spin–orbit coupling", "program": "The DFT code and BoltzTraP2 26.3.1", "known_error": "In our only tests with gaps over 1 eV in r²SCAN, on three oxides and TiCoSb, whose gaps reach 2.2 eV, it fell short of all 14 measured coefficients, typically by a third. Our checks add no k-points between the lines that a note describes, so a value can occasionally be off by several times what they show, above all where many bands cross near an edge, as in a supercell."}, "notes": ["Each mass is that of one parabolic band with as many holes and the same conductivity or Seebeck coefficient. Those are of the holes alone, and count the undoped crystal's own among them.", "While one sign of carrier conducts, the coefficient depends on how the relaxation time changes with energy, and not on its length. The second set of values has scattering in proportion to the density of states, which in doped crystals missed measurements by more, nearly always falling short, and sometimes had the wrong sign.", "The highest power factor is sought among the dopings of 10¹⁷ to 10²¹ per cm³ that give the coefficient the carriers' own sign, and leave the Fermi level within 0.5 eV of the gap.", "Doping only moves the Fermi level in the static crystal's bands, which is crude at 10²¹ per cm³. Phonon drag and polarons are left out, and whether the crystal can be so doped or so heated isn't calculated."], "caution": "Some of these results are doubtful; see the notes after them.", "values": {"net_doping_per_cm3": [1e+18, 1e+19, 1e+20, 1e+21], "seebeck_coefficient_microvolt_per_K": {"300 K": [487, 292, 114, 27], "600 K": [570, 372, 182, 54], "900 K": [518, 422, 230, 82]}, "seebeck_coefficient_with_scattering_by_density_of_states_microvolt_per_K": {"300 K": [436, 244, 85, -4], "600 K": [524, 327, 140, 0], "900 K": [515, 371, 178, 16]}, "seebeck_coefficient_by_axis_microvolt_per_K": {"best conducting": {"300 K": [487, 292, 114, 23], "600 K": [568, 370, 179, 50], "900 K": [507, 418, 226, 78]}, "second": {"300 K": [490, 294, 116, 31], "600 K": [574, 376, 187, 55], "900 K": [564, 427, 234, 77]}, "third": {"300 K": [472, 278, 120, 52], "600 K": [586, 390, 209, 98], "900 K": [468, 464, 278, 134]}}, "conductivity_over_relaxation_time_1e18_per_ohm_m_s": {"300 K": [0.077, 0.77, 7.1, 43], "600 K": [0.068, 0.67, 6.3, 41], "900 K": [0.068, 0.58, 5.6, 38]}, "conductivity_over_relaxation_time_by_axis_1e18_per_ohm_m_s": {"best conducting": {"300 K": [0.17, 1.7, 16, 87], "600 K": [0.15, 1.5, 14, 83], "900 K": [0.15, 1.3, 12, 77]}, "second": {"300 K": [0.053, 0.53, 5.0, 34], "600 K": [0.048, 0.48, 4.5, 32], "900 K": [0.048, 0.42, 4.1, 29]}, "third": {"300 K": [0.009, 0.087, 0.74, 8.4], "600 K": [0.0078, 0.078, 0.75, 8.6], "900 K": [0.0096, 0.078, 0.78, 8.5]}}, "undoped_seebeck_coefficient_microvolt_per_K": {"600 K": 66, "900 K": 22}, "undoped_seebeck_coefficient_with_scattering_by_density_of_states_microvolt_per_K": {"600 K": 401, "900 K": 234}, "undoped_seebeck_coefficient_by_axis_microvolt_per_K": {"best conducting": {"600 K": 30, "900 K": -12}, "second": {"600 K": 339, "900 K": 243}, "third": {"600 K": -345, "900 K": -230}}, "undoped_conductivity_over_relaxation_time_1e18_per_ohm_m_s": {"600 K": 0.00077, "900 K": 0.033}, "undoped_conductivity_over_relaxation_time_by_axis_1e18_per_ohm_m_s": {"best conducting": {"600 K": 0.0017, "900 K": 0.074}, "second": {"600 K": 0.00044, "900 K": 0.019}, "third": {"600 K": 0.00014, "900 K": 0.0066}}, "undoped_carriers_of_each_sign_per_cm3": {"600 K": 6200000000000000.0, "900 K": 3e+17}, "fermi_level_below_the_valence_band_top_eV": {"300 K": [-0.08, -0.02, 0.07, 0.33], "600 K": [-0.22, -0.1, 0.04, 0.31], "900 K": [-0.38, -0.2, -0.01, 0.29]}, "conductivity_mass_in_electron_masses": {"300 K": [0.37, 0.37, 0.4, 0.65], "600 K": [0.42, 0.42, 0.44, 0.68], "900 K": [0.48, 0.48, 0.51, 0.73]}, "seebeck_mass_in_electron_masses": {"300 K": [0.95, 0.95, 0.91, 0.91], "600 K": [0.9, 0.9, 0.88, 0.92], "900 K": [0.9, 0.9, 0.89, 0.95]}, "highest_power_factor_over_relaxation_time_1e10_W_per_m_K2_s": {"300 K": 10, "600 K": 21, "900 K": 33}, "doping_at_that_power_factor_per_cm3": {"300 K": 6e+19, "600 K": 1e+20, "900 K": 3e+20}, "seebeck_coefficient_at_that_power_factor_microvolt_per_K": {"300 K": 152, "600 K": 162, "900 K": 160}, "gap_of_these_bands_eV": 1.0}, "structure": {"cell": {"a": 8.656, "b": 7.284, "c": 7.528, "beta": 102.58}, "sites": [["Be", "4e", 0.0925, 0.2488, 0.3983], ["Be", "4e", 0.3852, 0.5955, 0.7214], ["As", "4e", 0.0465, 0.7472, 0.3865], ["As", "4e", 0.241, 0.5046, 0.4462], ["As", "4e", 0.2394, 0.5073, 0.9234], ["As", "4e", 0.3983, 0.5861, 0.224]], "relaxed_in": "r²SCAN", "starting_structure": "a guess, made by putting other elements into another crystal's structure, and relaxing or resizing it with learned potentials"}, "ground_state": {"method": "r²SCAN", "program": "dft", "energy_above_hull_meV_per_atom": 0, "magnetic_order": "none"}, "notes_on_the_results": {"notes": ["The undoped crystal's own electrons and holes change the coefficient by 10 μV/K or more up to 10¹⁸ per cm³ at 900 K, and the second set's often at heavier doping and lower temperature too. Those values hang on the gap, and on giving electrons and holes the same relaxation time. r²SCAN usually makes a gap too narrow. HSE06 gives these bands a gap of 1.40 eV.", "The bands have a gap of 1.00 eV, against a gap of 1.01 eV without spin–orbit coupling.", "Within 0.3 eV of their top, the valence bands have maxima at a point near k = (0, 0.4, 0) (2 valleys). Here k is in the reciprocal axes of the conventional cell. Valleys with a barrier of under 15 meV between them count as one. Where two bands cross, the interpolation can make the crossing look like a valley.", "The sums count the calculated bands' states within 1.2 eV of the band edges, with BoltzTraP2's limit on the Fermi function's argument (fd._FD_XMAX) set to 60. For the second set, our script finds the mean squared velocity at each energy in bins of 0.005 meV, on up to eight randomly shifted k-meshes.", "BoltzTraP2 interpolated the bands from 897 k-points that symmetry leaves distinct, and misses further points near the edges by about 1 meV. The crystal's lattice planes lie up to 8.4 Å apart, so each k-point near a band edge was put on a line of 12 across the zone, at right angles to those planes. As a check, the sums were repeated with lines of half as many, and with a Fourier series that is smoother from one line to the next, each time with other random shifts. That changes the given tables of Seebeck coefficients and conductivities by 2% or less, with a coefficient's size taken as at least 86 μV/K and at most 500.", "The undoped values hang on the gap, and the coefficient above all on the assumption that electrons and holes have the same relaxation time. At 600 K they hold only for a perfect crystal, since a real one's defects can outnumber so few carriers. At 300 K so few carriers cross the gap that they aren't given.", "The values without an axis are for grains of all orientations side by side. In so low a symmetry the axes are the conductivity's principal ones, which are found anew at each doping and temperature. It can conduct under 5% as well along the third as it does at best, so the coefficient there is of little use, and a few carriers of the other sign can set it.", "The remaining notes are on the crystal's structure and ground state.", "At its size, the gap in r²SCAN is typically 20 to 40% too narrow, by our tests, and can be under half the real one."]}, "run_times": {"this_property": ["r²SCAN+SOC single point with band energies, 5 runs (24 atoms, 24 k-points): from 52 s (bands at 32 k-points) to 3.9 min (bands at 139 k-points) on 16 vCPUs (Intel Xeon), summing to 10 min.", "r²SCAN+SOC single point with band energies, 4 runs (24 atoms, 24 k-points, bands at 120 k-points): 2.8 to 5.8 min each on 16 vCPUs (Intel Xeon), summing to 19 min.", "BoltzTraP2, band interpolation and Boltzmann transport, 3 runs (24 atoms, 13 bands): from 16 s to 40 s (both of those: 897 irreducible k-points) on 4 vCPUs (AMD EPYC), summing to 86 s.", "BoltzTraP2, band interpolation and search for valleys (24 atoms, 13 bands, 423 irreducible k-points): 10 s on 4 vCPUs (AMD EPYC).", "Together these used 8.1 vCPU-hours."]}}